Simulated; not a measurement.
{"formula": "LaSc2Cu6", "space_group": "P6/mmm", "property": "electric field gradients and quadrupole couplings", "method": {"name": "r²SCAN", "program": "dft", "known_error": "In our tests on 74 crystals, 83 quadrupole couplings of various elements lay typically 10% from the measured ones, and within 25% four times in five, though small ones can be far off."}, "notes": ["The gradients are for atoms at rest. Vzz is the tensor's principal value of largest size. A coupling is the size of eQVzz/h, for the isotope's tabulated quadrupole moment Q (Stone, IAEA, INDC(NDS)-0833, 2021)."], "caution": "Some of these results are doubtful; see the notes after them.", "structure": {"cell": {"a": 7.3, "c": 3.327}, "sites": [["La", "1a", 0, 0, 0], ["Sc", "2c", "1/3", "2/3", 0], ["Cu", "6k", 0.3409, 0, 0.5]], "relaxed_in": "r²SCAN", "starting_structure": "a calculated one from the Alexandria database"}, "values": {"sites": {"La": {"Vzz_1e21_V_per_m2": 16.9, "asymmetry": 0.0, "isotope": "139La", "quadrupole_coupling_size_MHz": 84.1, "highest_NQR_line_MHz": 18.0}, "Sc": {"Vzz_1e21_V_per_m2": -1.9, "asymmetry": 0.0, "isotope": "45Sc", "quadrupole_coupling_size_MHz": 10.1, "highest_NQR_line_MHz": 2.16}, "Cu": {"Vzz_1e21_V_per_m2": 5.5, "asymmetry": 0.85, "Vzz_axis": "along c", "isotope": "63Cu", "quadrupole_coupling_size_MHz": 29.3, "highest_NQR_line_MHz": 16.3}}}, "ground_state": {"method": "r²SCAN", "program": "dft", "energy_above_hull_meV_per_atom": 90, "magnetic_order": "none"}, "notes_on_the_results": {"notes": ["By Löwdin's projections, Cu's d orbitals hold 9.73 electrons, and dxy + dx²−y² − (dxz + dyz)/2 − dz² is −0.02, with z along the axis of Vzz. These counts move charge from anions to cations, so they compare only between sites with like neighbours, and to about 0.03 electron. A positive imbalance makes Vzz more positive, but uneven p orbitals, which aren't counted, often outweigh it.", "At La and Sc, a coarser mesh of k-points may change the gradient by up to a quarter, or by 0.04 × 10²¹ V/m² where it is small.", "Where the asymmetry is near 1, Vzz's sign and axis say little."]}, "run_times": {"this_property": ["r²SCAN single point with electric field gradients (9 atoms, 3,025 k-points): 15 s on 16 vCPUs (Intel Xeon).", "r²SCAN single point with electric field gradients (9 atoms, 1,539 k-points): 53 s on 4 vCPUs (Intel Xeon).", "r²SCAN single point (9 atoms, 735 k-points): 35 s on 4 vCPUs (Intel Xeon).", "Together these used 9.9 vCPU-minutes."]}}